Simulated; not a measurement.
{"formula": "RbAuNpSe3", "space_group": "Cmcm", "property": "effective masses", "method": {"name": "r²SCAN+rVV10 without spin–orbit coupling or phonons, as the bare bands' conductivity masses, averaged over each edge's carriers at 300 K", "program": "The DFT code and BoltzTraP2 26.3.1", "known_error": "We have no test on magnets or on bands as narrow as its electrons', whose masses depend strongly on the functional, and whose real carriers often hop as small polarons."}, "notes": ["A carrier's mass is the harmonic mean over directions.", "The distance to the next band is the least at one k-point, among the states within 0.1 eV of the edge.", "The moments are held in their order, which a real crystal may have lost at 300 K. Another order, even of nearly the same energy, can halve or double a heavy mass.", "Values are capped at 50 mₑ. A heavier mass is only rough, and the interpolation's noise can make it far too light.", "In reality an actinide's 5f bands are much changed by spin–orbit coupling and by correlation, which are left out, so the figures for any edge that is made of them are only a rough guide.", "The remaining notes are on the crystal's structure and ground state.", "A partly filled 5f shell has several states in r²SCAN, and a calculation can end in one that is up to 0.1 eV per atom above the lowest, with another gap and another ranking of the magnetic orders.", "The ground state's moments on neptunium are the spins alone, without the orbital moments that spin–orbit coupling brings. The real moments on neptunium, and their order, may be quite different, or they may vanish.", "r²SCAN puts the filled 5f levels of neptunium too high and the empty ones too low, so the real gap may be much wider than r²SCAN's.", "r²SCAN+rVV10 can choose the wrong magnetic order, or give one to a crystal that really has none."], "caution": "Some of these results are doubtful; see the notes after them.", "structure": {"cell": {"a": 4.186, "b": 14.936, "c": 10.687}, "sites": [["Rb", "4c", 0, 0.2515, 0.25], ["Au", "4c", 0, 0.5438, 0.25], ["Np", "4a", 0, 0, 0], ["Se", "4c", 0, 0.9335, 0.25], ["Se", "8f", 0, 0.3722, 0.5421]], "relaxed_in": "r²SCAN+rVV10", "starting_structure": "a calculated one from the Open Quantum Materials Database"}, "values": {"electron_mass_mₑ": 4.7, "electron_masses_by_direction_mₑ": {"along a": 2.3, "along c": 5.2, "along b": "over 50"}, "electron_density_of_states_mass_mₑ": 6.8, "effective_density_of_conduction_states_at_300_K_per_cm3": 4.4e+20, "distance_to_the_next_conduction_band_of_its_spin_eV": 0.0, "hole_mass_mₑ": 1.1, "hole_masses_by_direction_mₑ": {"along a": 0.49, "along c": 1.5, "along b": 44}, "hole_density_of_states_mass_mₑ": 2.0, "effective_density_of_valence_states_at_300_K_per_cm3": 7e+19, "distance_to_the_next_valence_band_of_its_spin_eV": 0.0}, "ground_state": {"method": "r²SCAN+rVV10", "program": "dft", "energy_above_hull_meV_per_atom": 0, "magnetic_order": "antiferromagnetic"}, "notes_on_the_results": {"notes": ["Electrons: 2.27 mₑ along a, 5.15 along c and over 830 along b, with a harmonic mean of 4.72. Their density-of-states mass, with all bands and valleys, is 6.78 mₑ. At the edge's own wavevector, the next band of its spin lies 0.02 eV higher. Among the states within 0.1 eV of the edge, that vertical distance falls to zero.", "The gap of these bands, 0.75 eV, is well under HSE06's, 1.42, so their edges may be other states than the real ones, or have other shapes.", "The magnetic cell is twice as large as the crystal's primitive cell. That folds the bands, so the next band can be the same one, brought from another wavevector.", "The remaining notes are on the crystal's structure and ground state.", "The ground state's band edges weren't searched for again with spin–orbit coupling, so its gap with that may be too wide."]}, "run_times": {"this_property": ["r²SCAN+rVV10 single point with band energies, 7 runs (24 atoms, 60 k-points, spin-polarised): from 12 min (bands at 24 k-points) to 36 min (bands at 154 k-points) on 16 vCPUs (Intel Xeon), summing to 2.6 h.", "BoltzTraP2, band interpolation and Boltzmann transport (24 atoms, 28 bands, 489 irreducible k-points): 14 s on 4 vCPUs (AMD EPYC).", "Together these used 41 vCPU-hours."]}}